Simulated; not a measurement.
{"formula": "YW2Si2C", "space_group": "P4/mmm", "property": "electric field gradients and quadrupole couplings", "method": {"name": "r²SCAN", "program": "dft", "known_error": "In our tests on 74 crystals, 83 quadrupole couplings of various elements lay typically 10% from the measured ones, and within 25% four times in five, though small ones can be far off."}, "notes": ["The gradients are for atoms at rest. Vzz is the tensor's principal value of largest size.", "Spin–orbit coupling is left out, which can move the gradients at and beside W. In our tests it moved some heavy elements' by next to nothing, and Bi's in Bi₂Se₃ by over half.", "We haven't compared a gradient at W with measurement, so the known error doesn't cover it."], "caution": "Some of these results are doubtful; see the notes after them.", "structure": {"cell": {"a": 4.197, "c": 5.312}, "sites": [["Y", "1a", 0, 0, 0], ["W", "2e", 0, 0.5, 0.5], ["Si", "2h", 0.5, 0.5, 0.2192], ["C", "1b", 0, 0, 0.5]], "relaxed_in": "r²SCAN", "starting_structure": "a calculated one from the Alexandria database"}, "values": {"sites": {"Y": {"Vzz_1e21_V_per_m2": -7.23, "asymmetry": 0.0}, "W": {"Vzz_1e21_V_per_m2": 44.6, "asymmetry": 0.6}, "Si": {"Vzz_1e21_V_per_m2": 0.21, "asymmetry": 0.0}, "C": {"Vzz_1e21_V_per_m2": 2.84, "asymmetry": 0.0, "Vzz_axis": "along c"}}}, "ground_state": {"method": "r²SCAN", "program": "dft", "energy_above_hull_meV_per_atom": 85, "magnetic_order": "none"}, "notes_on_the_results": {"notes": ["By Löwdin's projections, C's p orbital along the axis of Vzz holds 1.02 electrons, and the two across it 1.19 each on average. These counts move charge from anions to cations, so they compare only between sites with like neighbours, and to about 0.03 electron. In our tests an imbalance of under 0.2 electron followed the gradient poorly.", "At Y, W and Si, a coarser mesh of k-points may change the gradient by up to a quarter, or by 0.04 × 10²¹ V/m² where it is small."]}, "run_times": {"this_property": ["r²SCAN single point with electric field gradients (6 atoms, 4,312 k-points): 8 s on 16 vCPUs (AMD EPYC).", "r²SCAN single point with electric field gradients (6 atoms, 1,936 k-points): 12 s on 4 vCPUs (AMD EPYC).", "r²SCAN single point (6 atoms, 972 k-points): 8 s on 4 vCPUs (AMD EPYC).", "Together these used 3.5 vCPU-minutes."]}}